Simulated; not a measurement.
{"formula": "Mg5CuAu4", "space_group": "P4/mmm", "property": "orbital make-up of the electronic states", "method": {"name": "r²SCAN, with Löwdin's projections of the states", "program": "our DFT code", "known_error": "In our tests on 61 crystals, our DFT code and VASP agreed within 0.05 eV on a centre and 1 point on a share nine times in ten, but another choice of orbitals often changes a share by 10 to 60% of itself, and typically moves a centre by 0.1 eV, or by 0.3 for an early metal's d and 0.7 for a metal's p."}, "notes": ["Our DFT code projects the states on free atoms' orbitals, made orthogonal by Löwdin's method, and our own script averages over energy, so counts and shares are approximate.", "A shell's centre is the mean energy of the middle 80% of its filled states, over all its element's atoms, and its marks are the means around their 10% and 90% points. Its count includes its share of the bonds, so a formally empty shell has one too.", "Energies are from the Fermi level, and states are counted down to −12 eV. A shell may have gaps between its marks, so its centre is a mean and needn't be a level. Weight in a distant band can pull a mark far out, and the centre too.", "Densities of states are of both spins, and are converged to about 5%, except beside narrow peaks and in dips. Those at the Fermi level are averaged over about 0.1 eV, so beside a steep edge they take in its tail.", "These states are calculated without spin–orbit coupling, which would split Au 5d."], "caution": "Some of these results are doubtful; see the notes after them.", "values": {"filled_shells": {"Cu 3d": {"electrons_per_atom": 9.9, "centre_eV": -3.08, "lower_mark_eV": -3.7, "upper_mark_eV": -2.6}, "Au 5d": {"electrons_per_atom": 9.8, "centre_eV": -5.12, "lower_mark_eV": -6.1, "upper_mark_eV": -4.0}}, "states_at_the_fermi_level_per_eV_per_atom": 0.28, "mean_states_per_eV_per_atom_in_ranges_from_the_fermi_level": {"−1.5 to 0 eV": 0.28, "−0.3 to 0 eV": 0.27, "0 to 0.3 eV": 0.28, "0 to 1.5 eV": 0.26}, "shares_at_the_fermi_level_percent": {"Au 5d": 7, "Cu 3d": 2, "the rest": 91}, "states_at_the_fermi_level_per_eV_per_atom_of_its_element": {"Cu 3d": 0.061, "Au 5d": 0.046}}, "structure": {"cell": {"a": 3.254, "c": 16.107}, "sites": [["Mg", "1a", 0, 0, 0], ["Mg", "2g", 0, 0, 0.2046], ["Mg", "2g", 0, 0, 0.4066], ["Cu", "1d", 0.5, 0.5, 0.5], ["Au", "2h", 0.5, 0.5, 0.1027], ["Au", "2h", 0.5, 0.5, 0.3078]], "relaxed_in": "r²SCAN", "starting_structure": "a calculated one from the Alexandria database"}, "ground_state": {"method": "r²SCAN", "program": "our DFT code", "energy_above_hull_meV_per_atom": 25, "magnetic_order": "none"}, "notes_on_the_results": {"notes": ["Within 1.5 eV of the Fermi level the density of states, per eV and atom and averaged over about 0.1 eV, is highest (0.30) at −1.15 eV. Within 1.5 eV of the Fermi level it is lowest (0.25) at +1.45 eV.", "The rest of the states lies in shells that aren't named, such as most elements' outer s, or in no orbital, as between the atoms. At the Fermi level it is so large that the named shells are a poor description. Most metals' empty p shells aren't projected on, so their neighbours' counts and shares take in part of that weight."]}, "run_times": {"this_property": ["Our DFT code, r²SCAN single point with density of states (10 atoms, 363 k-points, 1,600-point k-mesh for the density of states): 19 s on 16 vCPUs (AMD EPYC)."]}}